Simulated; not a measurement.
{"property": "adsorption energy", "adsorbate": "SiH3(NSi2H6)", "adsorbate_name": "trisilylamine", "adsorbate_formula": "H9NSi3", "surface": "bare NiSi(010), in the setting Pnma, whose b is the shortest axis", "series": ["Adsorption of the monoaminosilanes on bare NiSi(010), in the setting Pnma, whose b is the shortest axis, changing the amino group", "Adsorption of SiH3(NSi2H6) on bare silicides and aluminides, changing the compound"], "definition": "The energy of the slab with one adsorbate, less those of the relaxed clean slab and the free adsorbate, so that a negative one means binding. It has no zero-point, thermal or spin–orbit term.", "method": "Plane-wave PAW DFT, with a dipole correction and Gaussian smearing of 0.2 eV, extrapolated to none. r²SCAN+rVV10 relaxed the slabs at a cutoff of 570 eV with a shifted 2×2 mesh, and their energies are single points with a shifted 3×3 mesh. rev-vdW-DF2 and vdW-DF2 each relaxed the lowest structure and its references again, with no search of its own (so a looser form may be lower in it) and with the slab scaled to its own lattice, at 510 eV (570 for vdW-DF2). The free adsorbate is in a box, at Γ with 0.01 eV of smearing, relaxed from a conformer that the learned potential OrbMol chose. The DFT code's cutoffs are the middle of a smooth edge, and its single points have its search for lower electronic states. The slab's runs have no spin.", "slab": "The slab was cut from the bulk crystal, with 5 atomic layers. The lowest 2 are held at the bulk's places. Its cell has 40 Ni and 40 Si, and one adsorbate on one side, which is 0.89 per nm².", "search": "The learned potential PET-MAD with D3 and another learned potential proposed poses from 240 starts and 48 further moves. DFT took a few steps in 13 trials, and went on to relax 3. The search was for the whole molecule, and didn't look for its reactions, whose products may lie much lower. Starts were put in contact, so a barrier may lie between the gas and a structure here.", "known_errors": "This sort of face wasn't checked against measurements. On others r²SCAN+rVV10 mostly bound small adsorbates too strongly, with mean errors of 23% for atoms, radicals and CO on bare metals, 31% for other molecules there and 41% on bare conducting compounds. Against the RPA on its own structures, on Cu, Ru, Mo and TiN, r²SCAN+rVV10 bound molecules more strongly by 0.42 eV on average (44%, in 38 cases), and atoms and radicals by 0.45 eV (12%, in 17). rev-vdW-DF2 did so by 21% and 13%. In 70 random cases, two searches that were at least as thorough as this one differed by over 0.05 eV in five (by up to 1.2 eV, or about 50%), and in a sixth only one of them found a minimum with the molecule whole. So a lower structure is missed in a few per cent or more. In 25 cases, 1.3 to 2 times the area moved the energy by 0.02 eV on average (1%), and 0.19 at most. On ten metallic faces two more held layers moved CO's and O's energies by 0.06 eV on average (2%), and by 0.13 at most.", "notes": ["This five-layer slab takes a (1×2) distortion of up to 0.5 Å, which is calculated and not a measured one, and an adsorbate can change it.", "The energies here count from a higher, metastable form."], "doubts": ["Some of these results are doubtful; see the notes after them."], "adsorption_energy_eV": {"r²SCAN+rVV10": -2.01, "rev-vdW-DF2": -1.7, "vdW-DF2": null}, "why_null": {"vdW-DF2": "It didn't keep this form in that functional. It is split into H8NSi3 (bonded to the surface's Ni and Si) and H (bonded to the surface's Ni). Within the adsorbate 1 Si–H bond opened. Within the slab 3 Ni–Si bonds opened and 2 Ni–Si bonds formed."}, "agreement": "The 2 functionals agree on the sign. They span 0.31 eV, or 15% of r²SCAN+rVV10's value.", "lower_product_from_another_start": {"about": "So in r²SCAN+rVV10 the whole adsorbate is at best metastable. The barrier to this wasn't calculated and may be high, and other products may lie lower.", "binding": "It is split into H7NSi3 (bonded to the surface's Ni and Si), H (bonded to the surface's Si) and H (bonded to the surface's Ni). Within the adsorbate 2 Si–H bonds opened.", "energy_from_the_same_zero_eV": {"r²SCAN+rVV10": -2.82, "rev-vdW-DF2": -2.49, "vdW-DF2": -0.75}}, "in_r²SCAN+rVV10": {"geometry": {"about": "A bond here is a distance within 0.4 Å of the sum of two covalent radii, or 0.3 Å with H.", "binding": "1 of its Si is bonded to 2 Ni of the surface; 1 of its Si is bonded to 1 Ni of the surface; 3 of its H are each bonded to 1 Ni of the surface; its N is bonded to 1 Si of the surface.", "bonds_to_the_surface": {"adsorbate Si (which had bonds to 3 H and 1 N) to surface Ni": {"ang": [2.21, 2.28, 2.31], "bond_index_ICOBI": [0.32, 0.41, 0.26]}, "adsorbate H (which had bonds to 1 Si) to surface Ni": {"ang": [1.52, 1.59, 1.59], "bond_index_ICOBI": [0.27, 0.18, 0.21]}, "adsorbate N (which had bonds to 3 Si) to surface Si": {"ang": [1.89], "bond_index_ICOBI": [0.62]}}, "height_of_its_lowest_N_over_the_outermost_Ni_and_Si_ang": 1.75, "its_most_changed_bonds_free_and_adsorbed_ang": {"Si–H": [[1.484, 1.769], [1.484, 1.695], [1.484, 1.662], [1.484, 1.493]], "Si–N": [[1.733, 1.9], [1.733, 1.857], [1.733, 1.792]]}, "angles_free_and_adsorbed_deg": {"at its bonded N": [[120.0, 120.0, 120.0], [104.2, 113.8, 115.6]]}, "largest_move_in_the_slab_but_for_H_ang": {"Ni": 0.45}, "shortest_distance_to_its_periodic_images_ang": 4.59}, "parts_of_the_energy_eV": {"straining_the_slab": 0.86, "straining_the_adsorbate": 3.55, "between_its_periodic_images_without_the_slab": 0.0, "joining_the_two_in_those_shapes": -6.42}, "rVV10's_term_within_the_whole_eV": -0.64, "bader_charges_e": {"net_on_the_adsorbate's_atoms": -0.4, "at_its_closest_bonds_before_and_after": {"adsorbate Si (which had bonds to 3 H and 1 N)": [2.91, 2.37], "adsorbate H (which had bonds to 1 Si)": [-0.7, -0.36], "surface Ni": [-0.53, -0.47], "adsorbate N (which had bonds to 3 Si)": [-2.41, -2.43]}}, "dipole_of_the_free_adsorbate_debye": 0.01, "work_function_clean_and_covered_eV": [4.81, 4.18], "d_band_centre_of_the_clean_site_from_the_fermi_level_eV": {"Ni": -1.97}, "other_relaxed_structures": [{"binding": "1 of its Si is bonded to 1 Ni of the surface; 1 of its Si is bonded to 2 Ni of the surface; 3 of its H are each bonded to 1 Ni of the surface; its N is bonded to 1 Si of the surface; 1 of its H is bonded to 1 Si of the surface.", "closest_bonds": ["adsorbate Si (which had bonds to 3 H and 1 N) to surface Ni, 2.21 Å", "adsorbate Si (which had bonds to 3 H and 1 N) to surface Ni, 2.25 Å"], "energy_from_the_same_zero_eV": -1.97}], "structure": {"about": "In Å, from the slab's nearest atom, with z along the outward normal.", "cell_ang": [[10.179, 0.0, 0.0], [0.0, 11.095, 0.0], [0.0, 0.0, 28.0]], "adsorbate": ["Si -3.69 -0.10 1.73", "H -2.38 -1.10 1.58", "H -5.29 0.39 1.42", "H -3.89 -0.35 3.18", "Si -3.35 2.85 2.58", "N -2.79 1.51 1.53", "Si -0.96 1.05 1.78", "H -4.80 2.64 2.81", "H -2.60 2.74 3.85", "H -3.07 4.14 1.91", "H 0.33 -0.13 1.48", "H -0.36 2.38 2.06", "H -1.15 0.40 3.11"], "nearest_atoms_of_the_slab": ["Ni 0.00 0.00 0.00", "Ni -2.55 -1.12 0.00", "Ni -4.99 -0.11 -0.06", "Si -3.33 1.48 -0.28", "Ni -2.53 5.46 -0.25", "Si 1.78 1.41 -0.28", "Si -0.61 -2.34 -0.29", "Si -0.79 4.09 -0.28", "Ni 2.63 -0.71 -0.38", "Si -3.25 -3.46 -0.24", "Si -5.86 -2.34 -0.27", "Si -6.47 0.79 -1.71", "Si -5.87 4.03 -0.15", "Si -1.46 0.75 -1.64", "Si 0.97 -1.02 -1.87", "Ni -2.40 3.06 -1.70", "Ni -5.06 6.24 -0.30", "Ni -4.94 2.46 -1.59", "Ni 0.15 2.41 -1.65", "Si -4.07 -1.04 -1.89", "Si -4.04 4.67 -1.71"]}}, "as_the_other_functionals_relaxed_it": {"rev-vdW-DF2": {"lattice_longer_by_percent": 0.9, "binding": "1 of its Si is bonded to 2 Ni of the surface; 1 of its Si is bonded to 1 Ni of the surface; 3 of its H are each bonded to 1 Ni of the surface; its N is bonded to 1 Si of the surface. Within the slab 3 Ni–Si bonds formed.", "bond_from_its_Si_to_Ni_ang": 2.23, "clean_slab's_largest_move_from_r²SCAN+rVV10's_scaled_one_ang": 0.5}}, "orbital_levels_from_the_vacuum_eV": {"about": "An empty level within 1.2 eV of the vacuum is left out.", "r²SCAN+rVV10": {"free_adsorbate": {"highest_filled": -6.68}}}, "notes_on_the_results": {"doubts": ["In rev-vdW-DF2 an atom of the slab far from the adsorbate moved by 0.3 Å, so that value may depend on the size of the cell, and compare two forms of the slab.", "It counts as whole, but has 1 Si–H bond stretched by over 18%, and so has gone part of the way to a reaction."]}, "runs_below": "They are those on the slab with its adsorbate, and any that ran out of memory. The references' had like inputs, and are left out with their warnings. The first steps were stopped after six on purpose, which the DFT code can call a failure.", "run_times": ["relaxations with a learned potential, and not DFT (93 atoms): 37 s on one shared H100.", "search for poses with the learned potential PET-MAD-S 1.6.0 and D3 (93 atoms): 713 s on 16 vCPUs (Intel Xeon).", "r²SCAN+rVV10 first steps from several poses in the DFT code, 4 runs (93 atoms): 875 to 1,859 s each on 8 vCPUs (Intel Xeon).", "r²SCAN+rVV10 relaxation, 3 runs (93 atoms): 397 to 488 s each on 8 vCPUs (Intel Xeon).", "run in the DFT code that needed more memory: 742 s on 8 vCPUs (Intel Xeon).", "r²SCAN+rVV10 single point (93 atoms): 509 s on 16 vCPUs (Intel Xeon).", "r²SCAN+rVV10 single point, 2 runs (93 atoms): 328 to 539 s each on 8 vCPUs (AMD EPYC, Intel Xeon).", "rev-vdW-DF2 relaxation, 2 runs (93 atoms): 321 to 391 s each on 8 vCPUs (Intel Xeon).", "rev-vdW-DF2 single point, 2 runs (93 atoms): 90 to 172 s each on 8 vCPUs (AMD EPYC, Intel Xeon).", "vdW-DF2 relaxation, 2 runs (93 atoms): 900 to 1,322 s each on 8 vCPUs (Intel Xeon).", "vdW-DF2 single point, 2 runs (93 atoms): 85 to 161 s each on 8 vCPUs (AMD EPYC, Intel Xeon)."]}